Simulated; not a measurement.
{"formula": "RbAs2Se4", "space_group": "P-1", "property": "spin–orbit splittings at the band edges", "method": {"name": "r²SCAN with spin–orbit coupling", "program": "dft", "known_error": "In our tests on 11 semiconductors with no atom heavier than tellurium, r²SCAN's split-off energies were typically 5% under the measured ones (in Carrier and Wei, arXiv:cond-mat/0403409), while its gaps are usually too narrow, and its spin splittings have had only one test against measurement (Sakano et al., arXiv:1205.3005)."}, "notes": ["The bands, and so the gap, were made self-consistent with spin–orbit coupling, with no atom moved.", "The crystal has an inversion, which with time reversal keeps every level twofold, so no band's spins are split.", "Coordinates of k are in the reciprocal axes of the conventional cell.", "The remaining notes are on the crystal's structure and ground state.", "The gap in r²SCAN+rVV10 is typically 20 to 30% too narrow, by our tests."], "structure": {"cell": {"a": 6.579, "b": 6.474, "c": 9.414, "alpha": 87.33, "beta": 80.6, "gamma": 76.07}, "sites": [["Rb", "2i", 0.1709, 0.1775, 0.0663], ["As", "2i", 0.1849, 0.1478, 0.5487], ["As", "2i", 0.3996, 0.5886, 0.3279], ["Se", "2i", 0.0642, 0.677, 0.2392], ["Se", "2i", 0.1508, 0.7948, 0.6063], ["Se", "2i", 0.4113, 0.598, 0.9066], ["Se", "2i", 0.4821, 0.0876, 0.7173]], "relaxed_in": "r²SCAN+rVV10", "starting_structure": "a guess, made by putting other elements into another crystal's structure, and relaxing or resizing it with learned potentials"}, "values": {"r²SCAN_gap_without_the_coupling_eV": 1.35, "r²SCAN_gap_with_the_coupling_eV": 1.34, "valence_top_at": "near k = (0.06, −0.01, 0.43)", "conduction_bottom_at": "near k = (0.35, 0.47, −0.41)", "valence_spin_splitting_meV": 0, "valence_spin_splitting_coefficient_α_eV_Å": 0, "conduction_spin_splitting_meV": 0, "conduction_spin_splitting_coefficient_α_eV_Å": 0}, "ground_state": {"method": "r²SCAN+rVV10", "program": "dft", "energy_above_hull_meV_per_atom": 5, "magnetic_order": "none"}, "notes_on_the_results": {"notes": ["Without the coupling, neither edge is a threefold level that lies clear of the other bands, so no split-off energy is given."]}, "run_times": {"this_property": ["r²SCAN single point (14 atoms, 24 k-points): 14 s on 4 vCPUs (Intel Xeon).", "r²SCAN single point (14 atoms, 120 k-points): 14 s on 16 vCPUs (Intel Xeon).", "r²SCAN single point with band energies, 3 runs (14 atoms, 24 k-points): from 12 s to 24 s (both of those: bands at 75 k-points) on 16 vCPUs (Intel Xeon), summing to 57 s.", "r²SCAN+SOC single point with band energies (14 atoms, 24 k-points, with a search for the band edges over many further k-points): 66 s on 16 vCPUs (Intel Xeon).", "Together these used 37 vCPU-minutes."]}}